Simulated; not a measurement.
{"formula": "IrSBr", "space_group": "Pmmn", "property": "band gap", "method": {"name": "HSE06, without phonons or spin–orbit coupling, but for the values that name the coupling", "program": "dft", "known_error": "In our tests on nine compounds of Pd, Pt or Ir without moments, none an oxide, fluoride or chloride, HSE06 missed the measured gap by 0.3 eV on average, either way."}, "notes": ["In our tests on eight semiconductors of Ru or Ir, HSE06's gaps were 0.3 eV wider than measured on average, and r²SCAN's were the nearer in six.", "HSE06's band edges were sought on its k-mesh, at points where the ground state's bands lie at or near their edges, and where its own levels pointed to a narrower gap. So a place that symmetry doesn't fix is usually taken from those bands, and is only rough.", "The change that spin–orbit coupling makes to the gap is from HSE06 made self-consistent with it.", "Coordinates of k are in the reciprocal axes of the conventional cell.", "The remaining notes are on the crystal's structure and ground state.", "The ground state's two gaps alone don't show whether spin–orbit coupling has inverted the bands."], "values": {"band_gap_eV": 1.12, "gap_type": "indirect, but nearly direct", "valence_top_at": "zone-boundary point k = (0, 0, 0.5)", "conduction_bottom_at": "near k = (0.37, 0, 0.4)", "least_direct_gap_eV": 1.15, "least_direct_gap_at": "zone-boundary point k = (0, 0, 0.5)", "band_gap_with_spin_orbit_eV": 1.22, "gap_type_with_spin_orbit": "indirect", "least_direct_gap_with_spin_orbit_eV": 1.29}, "structure": {"origin_choice": 2, "cell": {"a": 3.589, "b": 4.602, "c": 7.973}, "sites": [["Ir", "2a", 0.25, 0.25, 0.1273], ["S", "2b", 0.25, 0.75, 0.0603], ["Br", "2b", 0.25, 0.75, 0.6467]], "relaxed_in": "r²SCAN+rVV10", "starting_structure": "a calculated one, made by putting other elements into a structure from the Materials Project or the Crystallography Open Database and relaxing it with the learned potential PET-OMat"}, "ground_state": {"method": "r²SCAN+rVV10", "program": "dft", "energy_above_hull_meV_per_atom": 25, "band_gap_eV": 0.31, "band_gap_with_spin_orbit_eV": 0.4, "magnetic_order": "none"}, "run_times": {"this_property": ["HSE06 single point with band energies (6 atoms, 120 k-points, bands at 1 k-point): 16 s on 16 vCPUs (Intel Xeon).", "HSE06+SOC single point with band energies (6 atoms, 120 k-points, bands at 2 k-points): 3.3 min on 16 vCPUs (Intel Xeon).", "Together these used 57 vCPU-minutes."]}}